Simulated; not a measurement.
{"formula": "CaAgScS3", "space_group": "P2_1/m", "property": "point defect", "of": {"defect": "N on S's site", "site": ["S", "2e", 0.567, 0.25, 0.3654]}, "method": {"name": "HSE06 supercell at one k-point, with the atoms held where r²SCAN left them after a search in PBEsol, and corrected for its size", "program": "VASP 6.6.1, with our DFT code for the band gap and the permittivities, and pydefect 0.10.1 for the correction"}, "notes": ["Charges from +1 to −1 were calculated, in a supercell of 48 atoms whose images lie 10.0 Å apart. There, at one mean-value k-point, away from Γ, VASP relaxed twelve defect structures with PBEsol, and then, with r²SCAN, the best at each charge that the defect held. A relaxation stops, often at its first step in the second functional, once it is predicted to gain under 4 meV more in the first or 8 meV in the second, and that gain is counted. One that runs out of steps may have up to 50 meV left. The size correction (after Kumagai and Oba) uses a static permittivity of 16 to 30 by axis. Of three sites it is on the one that is lowest at a charge of −1, by 0.87 and 1.54 eV in PBEsol. Its other charges were started only there, and on another site its levels may differ.", "Only the nearest neighbours are listed, so longer bonds may be left out.", "A shallow level's depth isn't the hybrid's own, since the model takes its mass and permittivity from the study in r²SCAN.", "The remaining notes are on the crystal's structure and ground state.", "r²SCAN puts Cu's and Ag's filled d levels too high, so such a compound's gap is typically 0.6 to 1.1 eV too narrow, and can close."], "caution": "Some of these results are doubtful; see the notes after them.", "values": {"host_band_gap_eV": 1.56, "stable_charges": [0, -1], "transition_levels": [{"charges": "0/-1", "above_valence_band_eV": 0.02, "below_conduction_band_eV": 1.54, "kind": "shallow acceptor"}]}, "structure": {"cell": {"a": 7.275, "b": 3.821, "c": 9.247, "beta": 106.5}, "sites": [["Ag", "2e", 0.112, 0.25, 0.0909], ["Ca", "2e", 0.26, 0.25, 0.7899], ["Sc", "2e", 0.6886, 0.25, 0.6536], ["S", "2e", 0.0659, 0.25, 0.3445], ["S", "2e", 0.567, 0.25, 0.3654], ["S", "2e", 0.6905, 0.25, 0.9583]], "relaxed_in": "r²SCAN", "starting_structure": "a calculated one from the Open Quantum Materials Database"}, "ground_state": {"method": "r²SCAN", "program": "our DFT code", "energy_above_hull_meV_per_atom": 80, "magnetic_order": "none"}, "notes_on_the_results": {"notes": ["VASP then ran HSE06 on two of the defect's structures and on the perfect cell, with the atoms held. Those are the states that were stable in r²SCAN or might become so, and the hybrid hasn't tested any other charge. The valence-band top is the perfect cell's highest level, moved by r²SCAN's step from its k-point to the true top, and the gap of 1.6 eV is HSE06's by our DFT code.", "As the Fermi level rises through the gap, the defect's charge goes from 0 to −1. (0/−1) is shallow: no deeper state of its hole was found, and a hydrogen-like model with a calculated band mass of 0.56 free-electron masses binds it by roughly 0.017 eV. No positive state was found to be stable in the gap.", "Counting from the valence-band top, the study from r²SCAN's energies, in the same gap, has (0/−1) shallow, about 0.017 eV from the valence-band top by a hydrogen-like model.", "At a charge of −1, it has 3 Sc at 2.00 to 2.10 Å, where S had 3 Sc at 2.56 to 2.64 Å and 2 Ca at 2.89 Å (of which 2 Ca are now 3.10 Å away), and lies 0.3 Å off the site.", "In HSE06 some of the charge is in a band at a charge of 0, so that state is left out.", "At a charge of +1 at least one starting structure didn't settle, or rearranged the whole cell, and is left out.", "These further numbers aren't settled. A state at a charge of 0 isn't counted, since some of the charge is in a band. If it is counted, then by HSE06's own states, at 0 and −1, (0/−1) lies 0.12 eV inside the valence band. The energy of so spread a hole depends on the cell. At its one k-point, the perfect crystal's highest filled level lies 0.44 eV below the valence-band top, and the hole gains up to 0.13 eV by exchange with itself."], "on_the_method": {"known_error": "Only two deep acceptors' levels were checked, which were 0.06 and 0.13 eV deeper than measured."}}, "run_times": {"this_property": ["Our DFT code, r²SCAN single point (12 atoms, 36 k-points): 8 s on 4 vCPUs (AMD EPYC).", "Our DFT code, HSE06 single point with band energies (12 atoms, 70 k-points, bands at 2 k-points): 2.1 min on 16 vCPUs (AMD EPYC).", "Our DFT code, r²SCAN single point with band energies (12 atoms, 80 k-points, bands at 4 k-points): 8 s on 4 vCPUs (AMD EPYC).", "Our DFT code, r²SCAN DFPT Γ-point phonons, permittivity and Born charges with their ground state (12 atoms, 96 k-points, further k-points of its own for the field's response): 1.7 min on 16 vCPUs (AMD EPYC).", "pydefect, finite-size charge corrections, 19 runs: 2 to 4 s each on 4 vCPUs (AMD EPYC), summing to 51 s.", "Its runs, timed or not, include those on the perfect crystal, and the semilocal search for the defect's structures."]}}